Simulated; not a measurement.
{"formula": "GaN", "space_group": "Fm-3m", "property": "effective masses", "method": {"name": "r²SCAN without spin–orbit coupling or phonons, as the bare bands' conductivity masses, averaged over each edge's carriers at 300 K", "program": "The DFT code and BoltzTraP2 26.3.1", "known_error": "In our tests against HSE06 with spin–orbit coupling, r²SCAN's mean masses were 8% off for the electrons of 12 semiconductors and 13% off for the holes of nine, which were mostly too light."}, "notes": ["The distance to the next band is the least at one k-point, among the states within 0.1 eV of the edge.", "Coordinates of k are in the reciprocal axes of the conventional cell.", "The remaining notes are on the crystal's structure and ground state.", "A real form can lie above another if it is made at high pressure or temperature. DFT can also misrank two forms, as r²SCAN puts rutile above anatase, and hcp Co above bcc.", "The gap in r²SCAN is typically 20 to 30% too narrow, by our tests."], "values": {"electron_mass_mₑ": 0.24, "electron_density_of_states_mass_mₑ": 0.54, "effective_density_of_conduction_states_at_300_K_per_cm3": 1e+19, "conduction_bottom_at": "X", "distance_to_the_next_conduction_band_eV": "over 5", "hole_mass_mₑ": 0.63, "hole_density_of_states_mass_mₑ": 5.8, "effective_density_of_valence_states_at_300_K_per_cm3": 3.5e+20, "valence_top_at": "near k = (0.35, 0.35, 0.02)", "distance_to_the_next_valence_band_eV": 0.94}, "measured": ["Measured on GaN (P63mc): electron mass 0.22 m_e (300 K, experimental literature value).", "Measured on GaN (phase not stated): electron mass 0.2 m_e (isotropic, conduction band minimum).", "Measured on GaN (hexagonal, P63mc): hole mass 0.8 m_e (300 K).", "Measured on GaN (wurtzite, P63mc): hole mass 0.8 m_e (approximate).", "Measured on GaN (P63mc): hole mass 0.6 m_e (300 K)."], "structure": {"cell": {"a": 4.217}, "sites": [["Ga", "4a", 0, 0, 0], ["N", "4b", 0.5, 0.5, 0.5]], "relaxed_in": "r²SCAN", "starting_structure": "a calculated one from the Materials Project"}, "ground_state": {"method": "r²SCAN", "program": "dft", "energy_above_hull_meV_per_atom": 475, "magnetic_order": "none"}, "notes_on_the_results": {"notes": ["Electrons, whose edge lies at X: 0.24 mₑ in all directions. Their density-of-states mass, with all bands and valleys, is 0.54 mₑ. At the edge's own wavevector, the next band lies 7.31 eV higher. Among the states within 0.1 eV of the edge, that vertical distance falls to about 7.25 eV.", "The remaining notes are on the crystal's structure and ground state.", "The crystal lies 475 meV per atom above another structure of this formula, one from the Materials Project in space group P6_3mc."]}, "run_times": {"this_property": ["r²SCAN single point with band energies, 7 runs (2 atoms, 8×8×8 k-mesh): from 4 s (bands at 253 k-points) to 5 s (bands at 320 k-points) on 4 vCPUs (AMD EPYC), summing to 32 s.", "BoltzTraP2, band interpolation and Boltzmann transport (2 atoms, 3 bands, 647 irreducible k-points): 2.0 min on 4 vCPUs (AMD EPYC).", "Together these used 10 vCPU-minutes."]}}